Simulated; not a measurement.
{"material": "amorphous Ga₀.₇Sc₀.₃O₁.₂₉N₀.₁₄ on Si", "family": "amorphous insulators on silicon, germanium and other cubic channels", "design": {"channel": "Si", "host": "Ga", "guest": "Sc", "share": 0.3, "nitrogen": 0.1}, "what": "band alignment of amorphous Ga₀.₇Sc₀.₃O₁.₂₉N₀.₁₄ and Si(001), as the mean of 10 stacks", "method": "A stack is periodic, with two abrupt interfaces on Si(001), and has no native oxide, interlayer, hydrogen or fixed charge. The insulator has just enough extra anions to take the electrons of the faces' cut bonds. The insulator was melted and quenched between the faces by the learned potential PET-MAD, with every mass set to 25 u, under restraints that keep the channel whole, its back bonds free of anions, the anions apart and the film unpolarised. Then r²SCAN relaxed it for up to about eight steps at one k-point, with the channel's inner planes held, and lined up the two sides by the potentials at their atoms. The insulator's edges are medians over 6 cells of the glass alone, which PET-MAD quenched and r²SCAN relaxed. They are from PBE0 with 1/ε∞ of exact exchange, in one snapshot of PET-MAD's zero-point and 300 K vibrations. The channel's edges are HSE06's at r²SCAN's lattice, with the valence edge raised as spin–orbit coupling raises r²SCAN's. The code is our DFT code, but for the channel's lattice and spin–orbit shift and the glass's ε∞, which are VASP's. The optical permittivity is from r²SCAN in VASP.", "check_against_measurements": {"summary": "This method failed its check, against internal photoemission from one group on 12 channels and photoemission from seven groups on silicon. Between channels, a change in the insulator's conduction edge over the channel's valence edge was 0.68 eV off (root mean square), where 0.5 was allowed and predicting no change gives 0.70. A change of insulator was 0.69 eV off for electrons, against 0.64, and 0.87 for holes, against 0.92. Without silica, both were about twice as far off as predicting no change. Against internal photoemission, the conduction edges of insulators other than silica lay 0.5 eV too low on silicon, on average, and 0.5 eV too high on germanium. Barriers for holes were 0.7 eV too high on average, and Al₂O₃'s and HfO₂'s on silicon 0.9 to 2.3 eV too high. Nine of the alloy channels weren't compared, SiGe among them. The channel's gap, which the barrier for electrons subtracts, is unchecked, as are the density, the permittivity and the bonds.", "properties": {}}, "caveats": ["The potential feels no long-range field, and it sets where the ions near the interface end up, and so the interface's dipole. Melting eight pairs again in r²SCAN moved their mean barriers by up to 0.7 eV, and the standard errors leave that out.", "A stack has a gap if r²SCAN gives it over 0.3 eV at its one k-point. The others are averaged in, and the mean is unsound if they are the majority.", "By our own rule, a cell is partly crystallised if its cations' strongest Bragg peak is over half a perfect crystal's. Glassy ones have 0.15 to 0.4 of it, and some lie between.", "The hybrid's gaps of these glasses can miss those of real films by about 2 eV either way. Silica's is 9.9 eV against a measured 8.9 (Afanas'ev and Stesmans, 2000)."], "percent_of_stacks_with_a_gap": 10.0, "channel_gap_ev": 1.117, "values": {"electron_barrier_ev": null, "hole_barrier_ev": null, "insulator_gap_ev": 4.723, "density_g_cm3": 4.632, "optical_permittivity": 3.853}, "standard_errors_of_sampling": {"electron_barrier_ev": 0.212, "hole_barrier_ev": 0.218, "insulator_gap_ev": 0.098, "density_g_cm3": 0.032, "optical_permittivity": 0.015}, "standard_deviation_between_stacks_ev": 0.654, "with_the_glass_edges_from": {"r2scan": {"electron_barrier_ev": null, "hole_barrier_ev": null}, "hse06": {"electron_barrier_ev": null, "hole_barrier_ev": null}, "dielectric_dependent_pbe0_at_rest": {"electron_barrier_ev": null, "hole_barrier_ev": null}}, "partly_crystallised_but_counted_with_the_rest": {"stacks": "0 of 10", "cells_of_the_glass": "0 of 6"}, "definitions": "The barrier for holes is the channel's valence edge less the insulator's, and that for electrons is the insulator's conduction edge less the channel's. By our own rule, the glass's valence edge passes over one filled level for every 20 anions, which in oxides usually puts it 0.2 to 0.7 eV under the highest, and with nitrogen can put it further. Its conduction edge passes over up to as many empty levels that are spread over fewer than ten atoms.", "notes_on_the_results": {"why_null": "Most of this design's stacks have no gap, so charge can cross their interfaces and pin the line-up. The mean barriers are left null, as are those of each stack with no gap."}, "run_times": ["r²SCAN and HSE06 on the channel's crystal in our DFT code (8 atoms): 26 s on 16 vCPUs (Intel Xeon).", "melt, quench and vibrations of the glass with PET-MAD, 6 runs (119 atoms): 2,604 to 2,888 s each on 4 vCPUs (AMD EPYC).", "r²SCAN relaxation of the glass in our DFT code, 6 runs (119 atoms): 227 to 955 s each on 16 vCPUs (AMD EPYC, Intel Xeon).", "levels of the glass in our DFT code, once with HSE06 and twice with dielectric-dependent PBE0, 6 runs (119 atoms): 336 to 1,006 s each on 16 vCPUs (AMD EPYC, Intel Xeon).", "melt and quench of the insulator on the channel with PET-MAD, 10 runs (232 atoms): 1,165 to 1,618 s each on 16 vCPUs (AMD EPYC).", "r²SCAN relaxation of the stack in our DFT code, 10 runs (232 atoms): 124 to 445 s each on 16 vCPUs (AMD EPYC, Intel Xeon)."]}